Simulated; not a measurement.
{"formula": "Y8Ge5Se", "space_group": "I-4", "property": "relaxed structure and formation energy", "method": {"name": "r²SCAN", "program": "dft", "known_error": "On alloys and other crystals with few anions or none in our tests, it missed measured formation enthalpies by 0.05 eV per atom and volumes by 1.5% on average. Its competing phases and elements may have used any of our builds. Put on one zero, their energies agreed within 0.13 meV per atom in nine of ten, but about one magnetic run in fifty ended in another state."}, "notes": ["A learned potential took the relaxation's first steps, and DFT finished it. No distortion of lower symmetry was looked for, except any that an order of spins or orbitals brings, so the crystal may be unstable against one.", "The hull is built from a list of measured and predicted phases of these elements, in the same method. Most of those were relaxed by a learned potential and then loosely by DFT, which in a few left the potential's cell as it was.", "In our tests the cohesive energies of 22 transition metals missed by 0.4 eV per atom on average, and a compound carries its elements' errors in proportion.", "The states at the Fermi level are averaged over about 0.1 eV.", "A label such as Y1 counts that element's sites, in the structure's order.", "The formation energy is relative to hcp Y (ferromagnetic in r²SCAN, unlike the real metal; the moments lower that metal by about 40 meV per Y atom), diamond Ge and trigonal Se.", "Our list of phases has no other structure of this formula, so none was compared."], "caution": "Some of these results are doubtful; see the notes after them.", "structure": {"cell": {"a": 8.809, "c": 8.838}, "sites": [["Y", "8g", 0.0665, 0.1811, 0.3084], ["Y", "8g", 0.0689, 0.3129, 0.9356], ["Ge", "2a", 0, 0, 0], ["Ge", "8g", 0.1274, 0.2501, 0.6223], ["Se", "2c", 0, 0.5, 0.25]], "relaxed_in": "r²SCAN", "before_relaxation": {"source": "a calculated one from the Alexandria database", "space_group": "I-4", "cell": {"a": 8.825, "c": 8.854}, "sites": [["Y", "8g", 0.0669, 0.1817, 0.3074], ["Y", "8g", 0.0693, 0.3143, 0.9366], ["Ge", "2a", 0, 0, 0], ["Ge", "8g", 0.1272, 0.2498, 0.6222], ["Se", "2c", 0, 0.5, 0.25]]}}, "values": {"formation_energy_eV_per_atom": -1.104, "energy_above_hull_meV_per_atom": 57, "cohesive_energy_eV_per_atom": 5.02, "band_gap_eV": 0.0, "states_at_fermi_level_per_eV_per_atom": 0.58, "unenhanced_sommerfeld_coefficient_mJ_per_K2_per_mol_of_atoms": 1.36, "density_g_per_cm3": 5.58, "volume_Å3_per_atom": 24.5, "magnetic_order": "ferromagnetic", "kind_of_order_is_decided_in_this_method": true, "net_moment_μB_per_formula_unit": 1.96, "dimensions_of_bonding": 3, "is_polar": false, "nearest_neighbours_Å": {"Y–Ge": 2.87, "Y–Se": 2.92}, "neighbours": {"Y1": "5 Ge (2 at 2.89, 1 at 3.21 and 2 at 3.22 Å), 1 Se at 2.92 Å and 3 Y (2 at 3.40 and 1 at 3.49 Å)", "Y2": "5 Ge at 2.87 to 3.24 Å, 1 Se at 3.29 Å and 3 Y (1 at 3.40, 1 at 3.49 and 1 at 3.51 Å)", "Ge1": "8 Y (4 at 2.88 and 4 at 3.21 Å)", "Ge2": "8 Y at 2.87 to 3.24 Å", "Se": "8 Y (4 at 2.92 and 4 at 3.29 Å)"}, "lowest_mixture_of_other_formulas": [{"formula": "Y5Ge3", "space_group": "P6_3/mcm", "share_of_atoms": 0.381, "formation_energy_eV_per_atom": -0.927, "structure_is_from": "the Materials Project"}, {"formula": "Y4Ge3", "space_group": "I-43d", "share_of_atoms": 0.333, "formation_energy_eV_per_atom": -1.013, "structure_is_by_analogy": true}, {"formula": "Y2GeSe", "space_group": "I4_1/amd", "share_of_atoms": 0.286, "formation_energy_eV_per_atom": -1.643, "structure_is_by_analogy": true}], "energy_above_that_mixture_meV_per_atom": 57}, "notes_on_the_results": {"notes": ["DFT often gives a metal weak moments that the real one lacks, so this one's may not be real."]}, "run_times": {"relaxation_and_ground_state": ["The learned potential PET-MAD, first guess at the structure, which DFT may not use (14 atoms): 13 s on 4 vCPUs (AMD EPYC).", "r²SCAN single point, 5 runs (14 atoms): from 25 s (96 k-points, light settings) to 64 s (96 k-points, spin-polarised, light settings) on 4 vCPUs (Intel Xeon), summing to 3.8 min.", "r²SCAN single point, 7 runs: from 12 s (28 atoms, 48 k-points, spin-polarised, light settings) to 52 s (14 atoms, 96 k-points, spin-polarised, light settings) on 16 vCPUs, summing to 3.3 min.", "r²SCAN relaxation (14 atoms, 108 k-points, spin-polarised, 4 steps): 27 s on 16 vCPUs (Intel Xeon).", "r²SCAN single point with band energies (14 atoms, 256 k-points, bands at 128 k-points, spin-polarised): 52 s on 16 vCPUs (AMD EPYC).", "Together these used 90 vCPU-minutes."]}}